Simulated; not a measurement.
{"formula": "Ca2Ge7O16", "space_group": "P-4b2", "property": "spin–orbit splittings at the band edges", "method": {"name": "r²SCAN with spin–orbit coupling", "program": "dft", "known_error": "In our tests on 11 semiconductors with no atom heavier than tellurium, r²SCAN's split-off energies were typically 5% under the measured ones (in Carrier and Wei, arXiv:cond-mat/0403409), while its gaps are usually too narrow, and its spin splittings have had only one test against measurement (Sakano et al., arXiv:1205.3005)."}, "notes": ["The bands, and so the gap, were made self-consistent with spin–orbit coupling, with no atom moved.", "Coordinates of k are in the reciprocal axes of the conventional cell.", "The remaining notes are on the crystal's structure and ground state.", "The gap in r²SCAN is typically 20 to 30% too narrow, by our tests."], "values": {"r²SCAN_gap_without_the_coupling_eV": 3.85, "r²SCAN_gap_with_the_coupling_eV": 3.85, "valence_top_at": "near k = (0.5, 0.5, 0.25)", "conduction_bottom_at": "Γ", "valence_spin_splitting_meV": 0, "conduction_spin_splitting_meV": 0, "conduction_spin_splitting_coefficient_α_eV_Å": "under 0.05"}, "measured": ["Measured: optical gap 5.5 eV (powder, diffuse reflectance)."], "structure": {"cell": {"a": 11.372, "c": 4.651}, "sites": [["Ca", "4g", 0.1648, 0.6648, 0], ["Ge", "2d", 0, 0.5, 0.5], ["Ge", "4g", 0.3664, 0.8664, 0], ["Ge", "8i", 0.0666, 0.1875, 0.4904], ["O", "8i", 0.001, 0.3833, 0.2519], ["O", "8i", 0.0279, 0.2805, 0.7759], ["O", "8i", 0.0678, 0.8598, 0.3387], ["O", "8i", 0.1698, 0.2343, 0.2312]], "relaxed_in": "r²SCAN", "starting_structure": "a measured one from the Crystallography Open Database"}, "ground_state": {"method": "r²SCAN", "program": "dft", "energy_above_hull_meV_per_atom": 2, "magnetic_order": "none"}, "notes_on_the_results": {"notes": ["Without the coupling, neither edge is a threefold level that lies clear of the other bands, so no split-off energy is given.", "Spins at the valence edge: the band's two branches lie within 1 meV of each other. The edge is a valley away from the k-points at which time reversal makes them meet, so it has no Rashba coefficient.", "Spins at the conduction edge: the band's two branches lie within 1 meV of each other. Near Γ they have no splitting that is linear in k, or one with a coefficient under 0.05 eV Å."]}, "run_times": {"this_property": ["r²SCAN+SOC single point with band energies (50 atoms, 16 k-points, with a search for the band edges): 81 min on 16 vCPUs (Intel Xeon)."]}}